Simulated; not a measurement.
{"formula": "CsMgH3", "space_group": "Pmmn", "property": "Bader charges", "method": {"name": "r²SCAN, with Bader's analysis of the density", "program": "our DFT code", "known_error": "In our tests on over 100 crystals, our DFT code's and VASP's mean charges of an element differed by 0.01 e in the median, and by about 0.3 e at most, in perchlorates, where our DFT code's match a calculation with all the electrons."}, "notes": ["Sites are numbered by element in the order of the structure's list, and are given only where an element's atoms differ by 0.05 e or more.", "A Bader charge is not an oxidation state: in a salt it's usually smaller, and in an alloy it also counts how the atoms share the space.", "Our own script averages the atoms' charges, and gives any maximum of the density on a bond between two like atoms of a non-metal or metalloid to those atoms.", "The remaining notes are on the crystal's structure and ground state.", "The gap in r²SCAN is typically 20 to 30% too narrow, by our tests."], "values": {"mean_charges_e": {"Cs": 0.78, "Mg": 1.65, "H": -0.81}, "charges_of_unlike_sites_e": {"H1": -0.82, "H2": -0.81, "H3": -0.81, "H4": -0.78, "H5": -0.84}, "mean_basin_volumes_Å3": {"Cs": 36.8, "Mg": 6.0, "H": 14.6}}, "structure": {"origin_choice": 2, "cell": {"a": 6.112, "b": 9.944, "c": 8.55}, "sites": [["Cs", "2a", 0.25, 0.25, 0.1802], ["Cs", "4e", 0.25, 0.0261, 0.662], ["Mg", "2b", 0.25, 0.75, 0.3629], ["Mg", "4e", 0.25, 0.6103, 0.0723], ["H", "2b", 0.25, 0.75, 0.9053], ["H", "4c", 0, 0, 0], ["H", "4e", 0.25, 0.5522, 0.2915], ["H", "4f", 0.5161, 0.25, 0.4971], ["H", "4f", 0.5497, 0.25, 0.8342]], "relaxed_in": "r²SCAN", "starting_structure": "a measured one, of the deuterated compound, from the Crystallography Open Database"}, "ground_state": {"method": "r²SCAN", "program": "our DFT code", "energy_above_hull_meV_per_atom": 0, "magnetic_order": "none"}, "run_times": {"this_property": ["Our DFT code, r²SCAN single point with Bader charges (30 atoms, 72 k-points): 12 s on 16 vCPUs (AMD EPYC)."]}}